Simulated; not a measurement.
{"formula": "ZnSeO3", "space_group": "P2_1/c", "property": "spin–orbit splittings at the band edges", "method": {"name": "r²SCAN with spin–orbit coupling", "program": "dft", "known_error": "In our tests on 11 semiconductors with no atom heavier than tellurium, r²SCAN's split-off energies were typically 5% under the measured ones (in Carrier and Wei, arXiv:cond-mat/0403409), while its gaps are usually too narrow, and its spin splittings have had only one test against measurement (Sakano et al., arXiv:1205.3005)."}, "notes": ["The bands, and so the gap, were made self-consistent with spin–orbit coupling, with no atom moved.", "The crystal has an inversion, which with time reversal keeps every level twofold, so no band's spins are split.", "Coordinates of k are in the reciprocal axes of the conventional cell.", "The remaining notes are on the crystal's structure and ground state.", "The gap in r²SCAN is typically 20 to 30% too narrow, by our tests."], "caution": "The crystal's structure or ground state is in some doubt; see the notes after the results.", "structure": {"cell": {"a": 5.157, "b": 9.843, "c": 5.875, "beta": 107.19}, "sites": [["Zn", "4e", 0.2222, 0.1845, 0.3388], ["Se", "4e", 0.2943, 0.604, 0.6379], ["O", "4e", 0.0128, 0.7031, 0.5219], ["O", "4e", 0.2048, 0.5139, 0.8459], ["O", "4e", 0.4809, 0.2195, 0.6885]], "relaxed_in": "r²SCAN", "starting_structure": "a guess, made by putting other elements into another crystal's structure, and relaxing or resizing it with learned potentials"}, "values": {"r²SCAN_gap_without_the_coupling_eV": 4.28, "r²SCAN_gap_with_the_coupling_eV": 4.27, "valence_top_at": "near k = (0.29, 0, 0.17)", "conduction_bottom_at": "near k = (0.19, 0, 0.04)", "valence_spin_splitting_meV": 0, "valence_spin_splitting_coefficient_α_eV_Å": 0, "conduction_spin_splitting_meV": 0, "conduction_spin_splitting_coefficient_α_eV_Å": 0}, "ground_state": {"method": "r²SCAN", "program": "dft", "energy_above_hull_meV_per_atom": 17, "magnetic_order": "none"}, "notes_on_the_results": {"notes": ["Without the coupling, neither edge is a threefold level that lies clear of the other bands, so no split-off energy is given.", "The remaining notes are on the crystal's structure and ground state.", "The crystal's relaxation moved far from the starting structure.", "The crystal lies 17 meV per atom above another structure of this formula, a measured one (COD 9017370) in space group Pbca."]}, "run_times": {"this_property": ["r²SCAN+SOC single point with band energies (20 atoms, 40 k-points, with a search for the band edges over many further k-points): 18 s on 16 vCPUs (AMD EPYC)."]}}